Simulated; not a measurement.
{"formula": "TiRhIrGa", "space_group": "F-43m", "property": "plasma frequency and Fermi velocity", "method": {"name": "r²SCAN", "program": "The DFT code and BoltzTraP2 26.3.1", "known_error": "In our tests on 28 metals, its plasma frequencies missed the measured ones by 13% in the median and were mostly too high, most of all in the magnets Fe and FeSn, at 1.7 and 2.6 times the measured."}, "notes": ["BoltzTraP2 interpolated the bands from 120 irreducible k-points. The sums over the Fermi surface are at 300 K, without spin–orbit coupling. The plasma frequency is Drude's, unscreened. All electrons are taken to have one mean free path λ, which isn't calculated. Correlations that make electrons heavier are left out.", "These are the figures of the magnetic order that is given, and can change much with that order.", "The remaining notes are on the crystal's structure and ground state.", "The magnetic orders were compared without spin–orbit coupling, which is strong on Rh, and can change which is lowest.", "r²SCAN can give a metal moments that are too large, or that the real one lacks, and can choose the wrong order."], "structure": {"cell": {"a": 6.109}, "sites": [["Ti", "4a", 0, 0, 0], ["Rh", "4c", 0.25, 0.25, 0.25], ["Ir", "4d", 0.75, 0.75, 0.75], ["Ga", "4b", 0.5, 0.5, 0.5]], "relaxed_in": "r²SCAN", "starting_structure": "a calculated one from the Alexandria database"}, "values": {"plasma_frequency_eV": 3.06, "rms_fermi_velocity_1e5_m_per_s": 3.46, "resistivity_times_mean_free_path_1e-16_ohm_m2": 18.8, "spin_polarisation_of_current_percent": 61}, "ground_state": {"method": "r²SCAN", "program": "dft", "energy_above_hull_meV_per_atom": 57, "magnetic_order": "ferromagnetic"}, "notes_on_the_results": {"notes": ["The mean plasma frequency is 2.75 eV for the majority spin and 1.35 eV for the minority spin, which add in squares. In these sums the two spins have 0.29 and 0.13 states per eV and atom, with root-mean-square velocities of 3.74 and 2.74 × 10⁵ m/s. With one relaxation time, the current's spin polarisation is 61%, in favour of the majority spin.", "The remaining notes are on the crystal's structure and ground state.", "The crystal lies 57 meV per atom above another structure of this formula, one from OQMD in space group I-4m2."]}, "run_times": {"this_property": ["r²SCAN single point with band energies, 3 runs (4 atoms, 16×16×16 k-mesh, spin-polarised): from 14 s (bands at 56 k-points) to 41 s (bands at 320 k-points) on 4 vCPUs (AMD EPYC), summing to 80 s.", "BoltzTraP2, band interpolation and Boltzmann transport, 2 runs (4 atoms, 10 bands): 6 s (56 irreducible k-points) and 7 s (120 irreducible k-points) on 4 vCPUs (Intel Xeon).", "Together these used 6.2 vCPU-minutes."]}}